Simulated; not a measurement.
{"formula": "Ag2TaSbO6", "space_group": "Fm-3m", "property": "phonon spectrum", "method": {"name": "harmonic phonons by finite displacements in r²SCAN", "program": "Our DFT code for the forces and phonopy 4.13 for the interpolation, with our own scripts for the force constants and sums", "known_error": "In our tests of r²SCAN, 11 of 136 crystals with a measured structure had an imaginary mode, and in 7 crystals whose lowest mode was at 20i to 73i cm⁻¹, VASP's lay within 9 cm⁻¹ of it."}, "notes": ["The force constants are from frozen waves at 6 distinct wavevectors, on a superlattice that is at least 15 Å across.", "The LO–TO splitting is from Born charges and ε∞ found by perturbation theory in our DFT code with r²SCAN.", "The zone's boundary is listed only where a wave doubles the cell.", "The dispersion's lines are in the reciprocal axes of the conventional cell, and run from Γ up to the wave that doubles the primitive cell. A point with * is interpolated, which is least sure for the lowest branches, and can make a real mode imaginary. At ζ = 0 the longitudinal modes have their shift for that direction.", "A negative frequency is an imaginary one.", "The values leave out spin–orbit coupling.", "The remaining notes are on the crystal's structure and ground state.", "r²SCAN puts Cu's and Ag's filled d levels too high, so such a compound's gap is typically 0.8 to 1.5 eV too narrow, and can close."], "caution": "Some of these results are doubtful; see the notes after them.", "values": {"has_imaginary_modes": true, "most_imaginary_frequency_cm-1": -150, "most_imaginary_at": "Γ", "highest_frequency_cm-1": 931, "optical_frequencies_at_gamma_cm-1": [-150, -150, -150, 74, 74, 74, 84, 84, 84, 202, 202, 202, 210, 210, 210, 299, 299, 299, 394, 394, 394, 637, 637, 677, 677, 677, 931], "frequencies_at_zone_boundary_cm-1": {"X": [-147, 64, 64, 68, 68, 68, 82, 82, 94, 110, 186, 186, 220, 228, 249, 249, 266, 266, 277, 277, 344, 344, 415, 428, 645, 668, 672, 672, 842, 905], "L": [64, 64, 66, 66, 66, 74, 94, 113, 113, 118, 118, 123, 184, 196, 196, 235, 260, 260, 327, 327, 339, 339, 403, 416, 581, 581, 712, 712, 860, 920]}, "dispersion_cm-1": {"(ζ, 0, 0)": {"ζ = 0": [-150, -150, -150, 0, 0, 0, 74, 74, 74, 84, 84, 90, 202, 202, 202, 210, 210, 285, 299, 299, 394, 394, 394, 407, 637, 637, 677, 677, 834, 931], "ζ = 1/2": [-148, 50, 50, 63, 63, 71, 72, 72, 82, 85, 85, 158, 208, 208, 212, 227, 243, 243, 296, 296, 374, 374, 405, 414, 641, 645, 675, 675, 838, 922], "ζ = 1": [-147, 64, 64, 68, 68, 68, 82, 82, 94, 110, 186, 186, 220, 228, 249, 249, 266, 266, 277, 277, 344, 344, 415, 428, 645, 668, 672, 672, 842, 905]}, "(ζ, ζ, 0)": {"ζ = 0": [-150, -150, -150, 0, 0, 0, 74, 74, 74, 84, 84, 90, 202, 202, 202, 210, 210, 285, 299, 299, 394, 394, 394, 407, 637, 637, 677, 677, 834, 931], "ζ = 1/2": [13, 61, 62, 66, 68, 71, 78, 91, 105, 106, 121, 166, 171, 221, 226, 239, 244, 282, 294, 295, 346, 359, 411, 414, 581, 647, 673, 712, 855, 917], "ζ = 1": [-147, 64, 64, 68, 68, 68, 82, 82, 94, 110, 186, 186, 220, 228, 249, 249, 266, 266, 277, 277, 344, 344, 415, 428, 645, 668, 672, 672, 842, 905]}, "(ζ, ζ, ζ)": {"ζ = 0": [-150, -150, -150, 0, 0, 0, 74, 74, 74, 84, 84, 90, 202, 202, 202, 210, 210, 285, 299, 299, 394, 394, 394, 407, 637, 637, 677, 677, 834, 931], "ζ = 1/4*": [-109, -91, -91, 52, 52, 69, 72, 72, 77, 109, 109, 120, 182, 205, 205, 246, 246, 269, 289, 289, 380, 380, 399, 411, 615, 615, 691, 691, 846, 926], "ζ = 1/2": [64, 64, 66, 66, 66, 74, 94, 113, 113, 118, 118, 123, 184, 196, 196, 235, 260, 260, 327, 327, 339, 339, 403, 416, 581, 581, 712, 712, 860, 920]}}, "density_of_states": {"bin_width_cm-1": 50, "percent_of_modes": [1, 23, 9, 7, 10, 11, 6, 3, 6, 0, 0, 2, 4, 5, 2, 0, 1, 2, 3], "percent_imaginary": 3.6}, "mean_frequency_cm-1": null, "zero_point_energy_meV_per_atom": null, "vibrational_entropy_J_per_K_mol_atoms": null, "isochoric_heat_capacity_J_per_K_mol_atoms": null}, "structure": {"cell": {"a": 7.876}, "sites": [["Ag", "8c", 0.25, 0.25, 0.25], ["Ta", "4a", 0, 0, 0], ["Sb", "4b", 0.5, 0.5, 0.5], ["O", "24e", 0.2506, 0, 0]], "relaxed_in": "r²SCAN", "starting_structure": "a calculated one from the Alexandria database"}, "ground_state": {"method": "r²SCAN", "program": "our DFT code", "energy_above_hull_meV_per_atom": 52, "magnetic_order": "none"}, "notes_on_the_results": {"notes": ["There are imaginary modes at 3 of the 6 wavevectors that were calculated. The lowest calculated mode is 150i cm⁻¹ at Γ. It has 100% of its kinetic energy on O. O moves furthest. So the crystal would distort at 0 K, unless zero-point motion prevents it. Heat can make such a structure stable, which harmonic phonons can't show.", "The optical frequencies at Γ are without the shift of the longitudinal modes, which takes none above the highest.", "The sums over the modes don't count as values, since they need every mode to be real. With every imaginary mode, which is 3.6% of all, taken as a real one of the same size, the sums over the zone give a mean frequency of 300 cm⁻¹, a zero-point energy of 55.8 meV per atom, and at 298 K an entropy of 27.3 and a heat capacity of 20.2 J/(K·mol of atoms). The lowest gap in the spectrum runs from 428 to 580 cm⁻¹."]}, "run_times": {"this_property": ["Our DFT code, r²SCAN single point, 5 runs (10 atoms, 256 k-points): 15 to 55 s each on 4 vCPUs (Intel Xeon), summing to 3.6 min.", "Our DFT code, r²SCAN single point, 20 runs: from 15 s (20 atoms, 128 k-points) to 81 s (40 atoms, 64 k-points) on 16 vCPUs (Intel Xeon), summing to 15 min.", "Our DFT code, r²SCAN DFPT permittivity and Born charges with their ground state (10 atoms, 5×5×5 k-mesh, further k-points of its own for the field's response): 14 s on 4 vCPUs (Intel Xeon).", "phonopy, phonon spectrum and thermal properties from given force constants (10 atoms): 4 s on 4 vCPUs (AMD EPYC).", "phonopy, phonon density of states from given force constants (10 atoms): 3 s on 4 vCPUs (AMD EPYC).", "phonopy, phonon dispersion from given force constants (10 atoms): 3 s on 4 vCPUs (AMD EPYC).", "Together these used 4.3 vCPU-hours."]}}